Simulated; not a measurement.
{"formula": "KAlSiO4", "space_group": "P6_3", "property": "relaxed structure and formation energy", "method": {"name": "r²SCAN", "program": "dft", "known_error": "On oxides and halides in our tests, it missed measured formation enthalpies by 0.07 eV per atom and volumes by 1% on average. Its competing phases and elements may have used any of our builds. Put on one zero, their energies agreed within 0.13 meV per atom in nine of ten, but about one magnetic run in fifty ended in another state."}, "notes": ["The hull is built from a list of measured and predicted phases of these elements, in the same method. Most of those were relaxed by a learned potential and then loosely by DFT, which in a few left the potential's cell as it was.", "A label such as O1 counts that element's sites, in the structure's order.", "The formation energy is relative to bcc K, fcc Al, diamond Si and O₂ molecules.", "The gap in r²SCAN is typically 20 to 30% too narrow, by our tests."], "caution": "Some of these results are doubtful; see the notes after them.", "values": {"formation_energy_eV_per_atom": -3.023, "energy_above_hull_meV_per_atom": 0, "cohesive_energy_eV_per_atom": 5.95, "band_gap_eV": 5.23, "gap_is_direct": false, "least_direct_gap_eV": 5.31, "density_g_per_cm3": 2.61, "volume_Å3_per_atom": 14.39, "magnetic_order": "none", "dimensions_of_bonding": 3, "is_polar": true, "nearest_neighbours_Å": {"Si–O": 1.62, "Al–O": 1.74, "K–O": 2.93}, "neighbours": {"K": "9 O (3 at 2.93 and 6 at 2.97 Å)", "Al": "4 O at 1.74 Å [AlO₄ tetrahedron]", "Si": "4 O at 1.62 Å [SiO₄ tetrahedron]", "O1": "1 Si at 1.62 Å, 1 Al at 1.74 Å (Si–O–Al 180°) and 3 K at 2.97 Å", "O2": "1 Si at 1.62 Å, 1 Al at 1.74 Å (Si–O–Al 138°) and 2 K at 2.93 and 2.97 Å"}, "shortest_distances_of_other_pairs_Å": {"Al–Si": 3.15, "K–Si": 3.4, "K–Al": 3.42}, "lowest_mixture_of_other_formulas": [{"formula": "K2Al2Si3O10", "space_group": "Fdd2", "share_of_atoms": 0.809, "formation_energy_eV_per_atom": -3.01, "structure_is_from": "the Materials Project"}, {"formula": "KAlO2", "space_group": "Pbca", "share_of_atoms": 0.191, "formation_energy_eV_per_atom": -2.811, "structure_is_from": "the Materials Project"}], "energy_above_that_mixture_meV_per_atom": -52}, "measured": ["The measured mean linear thermal expansion is 12 × 10⁻⁶/K, from 293 to 1,123 K, by x-ray diffraction, on a powder (Capobianco and Carpenter, American Mineralogist, 1989).", "The measured refractive index is 1.542, for light polarised in the basal plane, on hydrothermally grown crystals (Kopp et al., American Mineralogist, 1961).", "Measured: density 2.6 g/cm³ (kalsilite).", "Measured: density 2.61 g/cm³ (kalsilite).", "Measured: density 2.61 g/cm³ (kalsilite, hexagonal, specific gravity of mineral).", "Measured: formation enthalpy -2114.5 kJ/mol (kalsilite, 298 K).", "Measured: formation enthalpy -2131.4 kJ/mol (kalsilite, 298.15 K).", "Measured: formation enthalpy -3.1557 eV/atom (kalsilite, 298.15 K).", "Measured: volume 14.32 Å³/atom (diffraction)."], "structure": {"cell": {"a": 5.147, "c": 8.777}, "sites": [["K", "2a", 0, 0, 0], ["Al", "2b", "1/3", "2/3", 0.1929], ["Si", "2b", "1/3", "2/3", 0.8108], ["O", "2b", "1/3", "2/3", 0.9951], ["O", "6c", 0.0149, 0.6239, 0.7527]], "relaxed_in": "r²SCAN", "before_relaxation": {"source": "a calculated one from the Materials Project", "space_group": "P6_3", "cell": {"a": 5.229, "c": 8.86}, "sites": [["K", "2a", 0, 0, 0], ["Al", "2b", "1/3", "2/3", 0.1936], ["Si", "2b", "1/3", "2/3", 0.8116], ["O", "2b", "1/3", "2/3", 0.9959], ["O", "6c", 0.0145, 0.6181, 0.7534]]}}, "notes_on_the_results": {"notes": ["A learned potential took the relaxation's first steps, and DFT finished it. Its relaxation looked for no distortion of lower symmetry, except any that an order of spins or orbitals brings. A separate calculation of its harmonic phonons, in the same method, gave an imaginary mode. That may mean that the crystal would distort at 0 K. These values are for the structure as given.", "Through its 4 O, Al shares corners with 4 Si. Through its 4 O, Si shares corners with 4 Al. That count leaves out K.", "Another structure of this formula, a measured one (COD 9001818) in space group P31c, lies 1 meV per atom below the crystal, which counts as a tie, and has nearly the same volume.", "The relaxed crystal is itself among the listed phases, one from the Materials Project, and the Materials Project or the COD lists a sample in its space group.", "No moments survive from a start with parallel spins.", "The band gap is indirect, from a point near k = (0, 0, 0.27) to Γ. At their nearest, the two edges' k-points lie 0.19 Å⁻¹ apart. The least direct gap lies at a point near k = (0, 0, 0.07). Here k is in the reciprocal axes of the conventional cell."]}, "run_times": {"relaxation_and_ground_state": ["r²SCAN single point, 2 runs (14 atoms): 12 s (75 k-points, spin-polarised) and 12 s (245 k-points) on 4 vCPUs (AMD EPYC).", "r²SCAN relaxation (14 atoms, 75 k-points, 5 steps): 11 s on 4 vCPUs (AMD EPYC).", "r²SCAN single point with band energies, 3 runs (14 atoms, 75 k-points): from 7 s (bands at 6 k-points) to 16 s (bands at 60 k-points) on 4 vCPUs (AMD EPYC), summing to 31 s.", "Together these used 4.4 vCPU-minutes."]}}